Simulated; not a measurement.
{"formula": "MgMnB4", "space_group": "P6/mmm", "property": "electric field gradients and quadrupole couplings", "method": {"name": "r²SCAN", "program": "dft", "known_error": "In our tests on 74 crystals, none a known magnet or with a U, 83 quadrupole couplings lay typically 10% from the measured ones, but small ones can be far off, and in four salts with nearly degenerate d orbitals Fe's Mössbauer splittings were mostly 1.6 to 3 times too large."}, "notes": ["The gradients are for atoms at rest. Vzz is the tensor's principal value of largest size. A coupling is the size of eQVzz/h, for the isotope's tabulated quadrupole moment Q (Stone, IAEA, INDC(NDS)-0833, 2021).", "The gradients are those of the magnetic state, whose order, uneven filling of the orbitals or slight distortion can give a site a gradient or an asymmetry that the structure's symmetry forbids. Where it makes a site's atoms differ, the largest is given. An NQR line leaves out the hyperfine field of that order, which would split it.", "The remaining notes are on the crystal's structure and ground state.", "r²SCAN can give a metal moments that are too large, or that the real one lacks, and can choose the wrong order."], "caution": "Some of these results are doubtful; see the notes after them.", "values": {"sites": {"Mg": {"Vzz_1e21_V_per_m2": 0.05, "asymmetry": 0.0, "isotope": "25Mg", "quadrupole_coupling_size_MHz": 0.219, "highest_NQR_line_MHz": 0.066}, "Mn": {"Vzz_1e21_V_per_m2": 2.22, "asymmetry": 0.0, "isotope": "55Mn", "quadrupole_coupling_size_MHz": 17.8, "highest_NQR_line_MHz": 5.33}, "B": {"Vzz_1e21_V_per_m2": 1.41, "asymmetry": 0.0, "Vzz_axis": "along c", "isotope": "11B", "quadrupole_coupling_size_MHz": 1.38, "highest_NQR_line_MHz": 0.692}}}, "structure": {"cell": {"a": 3.029, "c": 6.625}, "sites": [["Mg", "1a", 0, 0, 0], ["Mn", "1b", 0, 0, 0.5], ["B", "4h", "1/3", "2/3", 0.2665]], "relaxed_in": "r²SCAN", "starting_structure": "a calculated one from the Open Quantum Materials Database"}, "ground_state": {"method": "r²SCAN", "program": "dft", "energy_above_hull_meV_per_atom": 46, "magnetic_order": "antiferromagnetic", "kind_of_order_is_decided_in_this_method": false}, "notes_on_the_results": {"notes": ["By Löwdin's projections, B's p orbital along the axis of Vzz holds 0.93 electrons, and the two across it 0.95 each on average. These counts move charge from anions to cations, so they compare only between sites with like neighbours, and to about 0.03 electron. In our tests an imbalance of under 0.2 electron followed the gradient poorly.", "At Mg and Mn, a coarser mesh of k-points may change the gradient by up to a quarter, or by 0.04 × 10²¹ V/m² where it is small.", "The remaining notes are on the crystal's structure and ground state.", "The crystal lies 46 meV per atom above another structure of this formula, one from OQMD in space group Pbam.", "The magnetic order is undecided, since the lowest states are too close to rank with confidence."]}, "run_times": {"this_property": ["r²SCAN single point with electric field gradients, 2 runs (12 atoms, spin-polarised): 9 s (1,024 k-points) and 15 s (2,205 k-points) on 16 vCPUs (Intel Xeon).", "r²SCAN single point (12 atoms, 1,024 k-points, spin-polarised): 10 s on 16 vCPUs (Intel Xeon).", "Together these used 9.1 vCPU-minutes."]}}